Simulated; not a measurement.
{"formula": "GeVMoO6", "space_group": "Pc", "property": "altermagnetism and spin splitting", "method": {"name": "r²SCAN+U (U = 1 eV on V and 2.7 eV on Mo)", "program": "dft", "known_error": "Its classing of a given order agreed with a second analysis for all 137 antiferromagnets in our tests, and r²SCAN overstated the largest splitting by 40% in the one metal that we set against photoemission (Yang et al., arXiv:2405.12575)."}, "notes": ["In the calculated order, spins are opposed in all of the Mo–V pairs at 2.98 Å and in none at 3.50 Å. The real crystal's pattern can be another.", "The remaining notes are on the crystal's structure and ground state.", "The gap in r²SCAN+U may be too narrow, but a U on Mo or W can also open a gap in a crystal that is really a metal.", "r²SCAN+U can choose the wrong magnetic order, or give one to a crystal that really has none.", "A U can give moments to a compound with one d electron that really has none, as it does the metal SrVO₃, and VO₂, whose ions really pair.", "With a U, an order of the d orbitals can distort a crystal far more than it really does."], "values": {"is_altermagnet": true, "largest_spin_moment_within_a_sphere_μB": 1.06, "wave_type": "d", "mean_splitting_in_the_top_1_eV_of_filled_states_eV": 0.014, "mean_splitting_in_the_bottom_1_eV_of_empty_states_eV": 0.014, "largest_splitting_in_those_filled_states_eV": 0.071, "is_clearly_below_other_sorts_of_order": true, "best_other_order_less_best_altermagnet_meV_per_magnetic_atom": 11}, "structure": {"cell": {"a": 4.525, "b": 4.526, "c": 10.027, "beta": 116.26}, "sites": [["Ge", "2a", 0, 0.2483, 0], ["V", "2a", 0.3226, 0.2549, 0.3331], ["Mo", "2a", 0.6647, 0.2516, 0.6645], ["O", "2a", 0.0475, 0.4571, 0.843], ["O", "2a", 0.2899, 0.0378, 0.4919], ["O", "2a", 0.3537, 0.4352, 0.1621], ["O", "2a", 0.6463, 0.0575, 0.8391], ["O", "2a", 0.7045, 0.4502, 0.4959], ["O", "2a", 0.9787, 0.0583, 0.1631]], "relaxed_in": "r²SCAN+U (U = 1 eV on V and 2.7 eV on Mo)", "starting_structure": "a calculated one from the Alexandria database"}, "ground_state": {"method": "r²SCAN+U", "program": "dft", "energy_above_hull_meV_per_atom": 16, "magnetic_order": "antiferromagnetic"}, "notes_on_the_results": {"notes": ["It is an altermagnet, of d-wave type. No translation or inversion takes one spin's atoms to the other's, but a glide reflection does. So the two spins' bands are split, with a sign that changes across two surfaces through Γ. Of the orders that were searched, the best that isn't an altermagnet lies 12 meV per V or Mo atom higher. That compares the best order of each sort on the structure and k-points of the search's rougher runs, and so leaves out what each gains by relaxing. An order that alternates from cell to cell is no altermagnet. For each of the 7 distinct ways to double the cell, the one that is most like this order was also run, with no atom moved from this order's own relaxed structure. The lowest of those, which alternates across the (010) planes, lies 11 meV per V or Mo atom higher. The energy that is given for the best other order counts the lowest of the doubled cells too.", "The splittings leave out spin–orbit coupling, and are between each band and the same band of the other spin at its k-point. A mean splitting is over a mesh of 1,009 k-points that is skewed to keep off the planes where symmetry allows no splitting. The largest splitting found in the top 1 eV of the filled states is 0.071 eV, between −0.98 and −0.91 eV from the valence top, at a point near k = (0.33, 0.31, 0.17). Bands are paired in order of energy, which understates a splitting where they cross. Here k is in the reciprocal axes of the conventional cell.", "Its class and wave type belong to the distorted crystal, and can be others in space group P4_2nm, with which the relaxation began.", "The remaining notes are on the crystal's structure and ground state.", "The crystal's relaxation began in space group P4_2nm with 18 atoms in the primitive cell, and didn't keep that symmetry."]}, "run_times": {"this_property": ["r²SCAN+U single point with band energies (18 atoms, 192 k-points, bands at 504 k-points, spin-polarised): 1.7 min on 16 vCPUs (AMD EPYC).", "r²SCAN+U single point, 8 runs (spin-polarised): from 15 s (18 atoms, 128 k-points) to 65 s (36 atoms, 64 k-points) on 16 vCPUs (AMD EPYC), summing to 6.6 min.", "Together these used 2.2 vCPU-hours."]}}